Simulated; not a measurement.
{"property": "capture of carriers at a defect's level", "host": "wurtzite ZnO", "formula": "ZnO", "space_group": "P6_3mc", "defect": "F on a site of O next to N on a site of O", "symbol": "F_O–N_O", "level": "(+3/+2)", "method": "Every value is calculated by DFT, and not measured, in a plane-wave PAW program. The cell has 140 sites, on r²SCAN's lattice. Each charge's start came from a search of many sites, shapes and spins in r²SCAN and HSE06, on an earlier build. HSE06 relaxed those starts. To find two states that a downhill path joins, one charge's structure is then given the other charge and relaxed. There is no spin–orbit coupling, dispersion term, vibrational entropy or narrowing of the gap by vibrations.", "no_result_in_HSE06": "When the lowest F_O–N_O(+3) was given an electron, a carrier stayed spread over the cell as it relaxed. When the lowest F_O–N_O(+2) was given a hole, a carrier stayed spread over the cell as it relaxed. No two localised states with their level in the gap were obtained. So it has no curves, which doesn't show that the real defect lacks this level.", "run_times": ["HSE06 relaxation and search for lower electronic states in the DFT code, 4 runs (140 atoms): 29 to 47 s each on one H100."]}